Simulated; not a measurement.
{"material": "amorphous Co₆₆Fe₂₂B₁₂", "nominal_atomic_percent": {"B": 12.0, "Co": 66.0, "Fe": 22.0}, "how_its_cells_were_made": "The learned potential PET-OMat-S 1.0 cooled 4 melts of about 100 atoms (starting temperature 2700 to 2900 K) at 74 to 81 K/ps, with its pressure corrected to DFT's, to 45% of their starting temperature, and then to 300 K in a few ps. VASP, in r²SCAN at one k-point, with collinear spin from a ferromagnetic start, then relaxed each glass's atoms and volume at 0 K. So fast a quench leaves more disorder than a real glass has, and the composition may really crystallise or unmix.", "cell": "Number 1 of 4. One cell's values scatter about the glass's.", "atoms_in_the_cell": {"B": 12, "Co": 66, "Fe": 22}, "structure": {"method": "A learned potential's quench, relaxed in r²SCAN by VASP.", "cubic_cell_side_angstrom": 10.175, "positions_angstrom": {"B": [[2.04, 0.8, 2.01], [4.65, 5.65, 2.85], [3.1, 5.87, 6.05], [2.16, 2.76, 6.96], [7.54, 0.69, 3.21], [4.89, 9.53, 2.42], [0.41, 7.14, 4.65], [9.18, 10.01, 5.89], [9.29, 7.36, 10.09], [5.02, 2.59, 4.93], [4.62, 0.98, 7.66], [0.03, 5.69, 7.32]], "Co": [[0.34, 8.88, 0.39], [3.03, 4.99, 3.94], [2.36, 0.15, 0.1], [2.85, 6.36, 2.04], [9.52, 3.53, 4.0], [7.17, 2.46, 4.18], [8.43, 6.74, 8.44], [4.32, 7.53, 6.43], [2.09, 4.82, 7.55], [1.38, 2.79, 8.95], [2.25, 4.99, 10.06], [9.98, 3.65, 1.02], [8.17, 9.05, 9.53], [7.34, 10.16, 5.1], [8.24, 0.63, 7.59], [6.54, 7.75, 4.96], [7.09, 6.44, 3.05], [8.39, 5.7, 0.74], [9.79, 8.68, 7.36], [9.26, 2.54, 8.59], [4.98, 7.46, 2.28], [6.31, 0.4, 1.23], [6.79, 7.51, 0.58], [9.44, 0.99, 4.23], [6.62, 2.65, 8.39], [10.0, 4.76, 9.17], [4.07, 2.92, 7.84], [0.68, 9.11, 5.05], [8.87, 7.78, 1.88], [0.22, 1.29, 0.7], [2.58, 1.01, 8.07], [8.59, 10.01, 1.62], [7.93, 1.28, 9.97], [5.04, 5.94, 4.89], [2.62, 7.3, 4.45], [2.3, 0.43, 4.09], [4.63, 5.29, 7.61], [6.08, 1.59, 6.38], [1.69, 8.92, 8.35], [4.41, 6.36, 0.01], [2.29, 2.64, 0.9], [0.52, 6.16, 0.99], [7.65, 3.61, 0.09], [0.68, 1.04, 6.53], [0.72, 6.87, 8.87], [0.45, 9.84, 2.65], [0.98, 5.22, 5.1], [6.03, 5.22, 1.34], [3.64, 3.88, 5.77], [0.8, 2.14, 2.81], [8.84, 8.41, 4.15], [5.33, 9.59, 6.4], [5.92, 2.69, 1.56], [8.46, 2.1, 2.06], [6.66, 6.29, 6.75], [4.0, 1.0, 1.82], [6.54, 5.41, 9.12], [6.18, 0.09, 8.71], [1.27, 4.47, 2.61], [9.47, 5.93, 3.38], [3.79, 4.2, 1.65], [7.83, 4.23, 2.5], [0.16, 3.66, 6.74], [4.91, 3.84, 9.8], [2.88, 8.99, 2.31], [3.56, 1.42, 5.82]], "Fe": [[4.38, 8.88, 4.34], [8.19, 4.51, 7.55], [8.49, 2.4, 6.07], [7.75, 4.97, 4.89], [6.07, 3.92, 6.27], [2.44, 7.81, 0.28], [0.98, 7.61, 2.75], [4.48, 1.46, 9.77], [5.57, 4.02, 3.56], [5.41, 0.86, 3.84], [5.78, 7.64, 8.57], [3.97, 9.29, 8.43], [1.41, 7.15, 6.51], [4.71, 9.01, 0.43], [2.69, 9.36, 6.25], [8.98, 6.77, 5.96], [3.09, 6.89, 8.27], [7.46, 8.65, 7.04], [3.41, 2.59, 3.37], [6.79, 8.93, 2.92], [1.46, 2.82, 4.93], [0.13, 0.41, 8.81]]}}, "density": {"method": "The volume that VASP's r²SCAN gave after the learned potential's quench.", "known_error": "Against 31 measured amorphous metals it was 3% high on average, and its root-mean-square error in a change was 9%.", "g_per_cm3": 8.27}}